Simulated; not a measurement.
{"formula": "LaRuGeO", "space_group": "P4/nmm", "property": "Mössbauer parameters", "of": {"nucleus": "99Ru"}, "method": {"name": "r²SCAN+rVV10", "program": "dft", "known_error": "In our tests its isomer shifts missed 11 measured ones by 0.06 mm/s on average, of a range of 1.9."}, "notes": ["The parameters are for atoms at rest. Velocities are for the γ ray of 89.4 keV. The coupling is eQVzz, for the excited level's tabulated quadrupole moment Q of +231 mb (Stone, IAEA, INDC(NDS)-0833, 2021).", "The isomer shift is against Ru metal, from the density at the nucleus by a straight line that is fitted to the measured shifts of 11 sites. Four of those are complex ions, which we calculated in salts of our own choice. We haven't compared this nucleus's calculated couplings with measured ones."], "structure": {"origin_choice": 2, "cell": {"a": 4.241, "c": 8.158}, "sites": [["La", "2c", 0.25, 0.25, 0.3602], ["Ru", "2a", 0.75, 0.25, 0], ["Ge", "2c", 0.25, 0.25, 0.8652], ["O", "2b", 0.75, 0.25, 0.5]], "relaxed_in": "r²SCAN+rVV10", "starting_structure": "a calculated one from the Alexandria database"}, "values": {"sites": {"Ru": {"isomer_shift_mm_per_s": -0.5, "quadrupole_coupling_mm_per_s": 0.66, "Vzz_1e21_V_per_m2": 8.57, "asymmetry": 0, "Vzz_axis": "along c"}}}, "ground_state": {"method": "r²SCAN+rVV10", "program": "dft", "energy_above_hull_meV_per_atom": 59, "magnetic_order": "none"}, "notes_on_the_results": {"notes": ["By Löwdin's projections, Ru's d orbitals hold 7.52 electrons, and dxy + dx²−y² − (dxz + dyz)/2 − dz² is −0.14, with z along the axis of Vzz. These counts move charge from anions to cations, so they compare only between sites with like neighbours, and to about 0.03 electron. A positive imbalance makes Vzz more positive, but uneven p orbitals, which aren't counted, often outweigh it."]}, "run_times": {"this_property": ["r²SCAN+rVV10 single point with electric field gradients, 2 runs (8 atoms): 10 s (1,280 k-points) and 18 s (2,700 k-points) on 16 vCPUs (AMD EPYC).", "r²SCAN+rVV10 single point (8 atoms, 576 k-points): 25 s on 4 vCPUs (AMD EPYC).", "Together these used 9.1 vCPU-minutes."]}}